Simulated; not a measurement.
{"formula": "Ba2Sc2O5", "space_group": "Pbam", "property": "band gap under pressure", "method": {"name": "r²SCAN, from cells of slightly less and more volume with the shape and atoms relaxed, at 0 K", "program": "dft", "known_error": "In our tests of r²SCAN on nine mostly stiff crystals without moments, the gap's dE/d ln V was on average 1.0 eV from the measured one and its dE/dP 7 meV per GPa, though a soft crystal's error per GPa can be many times that."}, "notes": ["The remaining notes are on the crystal's structure and ground state.", "The gap in r²SCAN is typically 20 to 30% too narrow, by our tests."], "values": {"gap_slope_with_pressure_meV_per_GPa": 19.0, "gap_slope_with_log_volume_eV": -2.06, "least_direct_gap_slope_with_log_volume_eV": -2.04, "hydrostatic_bulk_modulus_GPa": 108}, "structure": {"cell": {"a": 5.967, "b": 11.808, "c": 3.996}, "sites": [["Ba", "4g", 0.2344, 0.1264, 0], ["Sc", "4h", 0.2364, 0.8674, 0.5], ["O", "2b", 0, 0, 0.5], ["O", "4g", 0.1928, 0.4013, 0], ["O", "4h", 0.0202, 0.742, 0.5]], "relaxed_in": "r²SCAN", "starting_structure": "a calculated one from the Materials Project"}, "ground_state": {"method": "r²SCAN", "program": "dft", "energy_above_hull_meV_per_atom": 18, "band_gap_eV": 3.14, "magnetic_order": "none"}, "notes_on_the_results": {"notes": ["With 2% less and more volume (steps of 0.02 in ln V), and the shape and atoms relaxed, the pressure changes by +2.25 and −2.08 GPa, which is a bulk modulus of 108 GPa. Each 1% of volume changes a by 0.37%, b by 0.37% and c by 0.26%.", "The r²SCAN gap changes by +42 meV when squeezed and by −40 meV when stretched, so dE/d ln V is −2.06 eV and dE/dP is 19.0 meV per GPa.", "The least direct gap changes by +40 meV when squeezed and by −42 meV when stretched, so its dE/d ln V is −2.04 eV and its dE/dP is 18.8 meV per GPa."]}, "run_times": {"this_property": ["r²SCAN relaxation in a fixed cell, 8 runs (18 atoms, 140 k-points): from 10 s (2 steps) to 22 s (5 steps) on 16 vCPUs (AMD EPYC), summing to 2.0 min.", "r²SCAN single point with band energies, 3 runs (18 atoms, 32 k-points, bands at 25 k-points): 15 s each on 4 vCPUs (AMD EPYC), summing to 45 s.", "Together these used 35 vCPU-minutes."]}}